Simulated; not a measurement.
{"formula": "Ca3RhO6", "space_group": "R-3", "property": "electric field gradients and quadrupole couplings", "method": {"name": "r²SCAN", "program": "dft", "known_error": "In our tests on 74 crystals, none a known magnet or with a U, 83 quadrupole couplings lay typically 10% from the measured ones, but small ones can be far off, and in four salts with nearly degenerate d orbitals Fe's Mössbauer splittings were mostly 1.6 to 3 times too large."}, "notes": ["The gradients are for atoms at rest. Vzz is the tensor's principal value of largest size. A coupling is the size of eQVzz/h, for the isotope's tabulated quadrupole moment Q (Stone, IAEA, INDC(NDS)-0833, 2021). A site's number counts its element's sites in the structure's order.", "The gradients are those of the magnetic state, whose order, uneven filling of the orbitals or slight distortion can give a site a gradient or an asymmetry that the structure's symmetry forbids. Where it makes a site's atoms differ, the largest is given. An NQR line leaves out the hyperfine field of that order, which would split it.", "The remaining notes are on the crystal's structure and ground state.", "r²SCAN can choose the wrong magnetic order, or give one to a crystal that really has none."], "caution": "The crystal's structure or ground state is in some doubt; see the notes after the results.", "values": {"sites": {"Ca": {"Vzz_1e21_V_per_m2": -1.74, "asymmetry": 0.19, "isotope": "43Ca", "quadrupole_coupling_size_MHz": 1.72, "highest_NQR_line_MHz": 0.367}, "Rh1": {"Vzz_1e21_V_per_m2": 0.69, "asymmetry": 0.0}, "Rh2": {"Vzz_1e21_V_per_m2": 1.21, "asymmetry": 0.0}, "O1": {"Vzz_1e21_V_per_m2": 8.15, "asymmetry": 0.06, "Vzz_axis": "towards a neighbouring Rh", "isotope": "17O", "quadrupole_coupling_size_MHz": 5.05, "highest_NQR_line_MHz": 1.51}, "O2": {"Vzz_1e21_V_per_m2": 8.06, "asymmetry": 0.06, "Vzz_axis": "towards a neighbouring Rh", "isotope": "17O", "quadrupole_coupling_size_MHz": 4.99, "highest_NQR_line_MHz": 1.5}}}, "structure": {"cell": {"a": 9.345, "c": 10.866}, "sites": [["Ca", "18f", 0.0431, 0.2699, 0.2023], ["Rh", "3a", 0, 0, 0], ["Rh", "3b", 0, 0, 0.5], ["O", "18f", 0.0265, 0.1857, 0.4029], ["O", "18f", 0.0275, 0.1793, 0.896]], "relaxed_in": "r²SCAN", "starting_structure": "a calculated one from the Alexandria database"}, "ground_state": {"method": "r²SCAN", "program": "dft", "energy_above_hull_meV_per_atom": 35, "magnetic_order": "ferrimagnetic"}, "notes_on_the_results": {"notes": ["By Löwdin's projections, O1's p orbital along the axis of Vzz holds 1.52 electrons, and the two across it 1.70 each on average; O2's p orbital along the axis of Vzz holds 1.52 electrons, and the two across it 1.70 each on average. These counts move charge from anions to cations, so they compare only between sites with like neighbours, and to about 0.03 electron. In our tests an imbalance of under 0.2 electron followed the gradient poorly.", "The remaining notes are on the crystal's structure and ground state.", "Without a U, the gap in r²SCAN of a compound with moments on an open d shell can be several times too narrow.", "The ground state leaves out spin–orbit coupling, which is strong on Rh, and can change or remove the moments, and with them the order and any gap."]}, "run_times": {"this_property": ["r²SCAN single point with electric field gradients (20 atoms, 128 k-points, spin-polarised): 16 s on 16 vCPUs (AMD EPYC).", "r²SCAN single point (20 atoms, 128 k-points, spin-polarised): 22 s on 16 vCPUs (AMD EPYC).", "Together these used 10 vCPU-minutes."]}}